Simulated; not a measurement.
{"formula": "AcScPd2Ga2", "space_group": "P-3m1", "property": "orbital make-up of the electronic states", "method": {"name": "r²SCAN, with Löwdin's projections of the states", "program": "our DFT code", "known_error": "In our tests on 61 crystals, our DFT code and VASP agreed within 0.05 eV on a centre and 1 point on a share nine times in ten, but another choice of orbitals often changes a share by 10 to 60% of itself, and typically moves a centre by 0.1 eV, or by 0.3 for an early metal's d and 0.7 for a metal's p."}, "notes": ["Our DFT code projects the states on free atoms' orbitals, made orthogonal by Löwdin's method, and our own script averages over energy, so counts and shares are approximate.", "A shell's centre is the mean energy of the middle 80% of its filled states, over all its element's atoms, and its marks are the means around their 10% and 90% points. Its count includes its share of the bonds, so a formally empty shell has one too.", "Energies are from the Fermi level, and states are counted down to −12 eV, or −17 for Ac 6d, Sc 3d, Ga 4s and Ga 4p. A shell may have gaps between its marks, so its centre is a mean and needn't be a level. Weight in a distant band can pull a mark far out, and the centre too.", "Densities of states are of both spins, and are converged to about 5%, except beside narrow peaks and in dips. Those at the Fermi level are averaged over about 0.1 eV, so beside a steep edge they take in its tail.", "The rest of the states lies in shells that aren't named, such as most elements' outer s, or in no orbital, as between the atoms. Most metals' empty p shells aren't projected on, so their neighbours' counts and shares take in part of that weight.", "The d shells of Ac and Sc are wide enough to take in part of the neighbours' states, so their weight in the filled states and at the Fermi level can be too high.", "The f shell of Ac is empty in the free atom, so its count is mixed in from other states, and its weight in the filled states and at the Fermi level depends much on the projection.", "The values leave out spin–orbit coupling."], "values": {"filled_shells": {"Ac 6d": {"electrons_per_atom": 2.0, "centre_eV": -2.44, "lower_mark_eV": -6.5, "upper_mark_eV": -0.3}, "Ac 5f": {"electrons_per_atom": 0.4, "centre_eV": -2.4, "lower_mark_eV": -6.5, "upper_mark_eV": -0.3}, "Sc 3d": {"electrons_per_atom": 1.8, "centre_eV": -2.1, "lower_mark_eV": -5.9, "upper_mark_eV": -0.2}, "Pd 4d": {"electrons_per_atom": 9.2, "centre_eV": -3.45, "lower_mark_eV": -4.5, "upper_mark_eV": -2.4}, "Ga 4s": {"electrons_per_atom": 1.2, "centre_eV": -6.54, "lower_mark_eV": -8.1, "upper_mark_eV": -2.0}, "Ga 4p": {"electrons_per_atom": 2.3, "centre_eV": -2.42, "lower_mark_eV": -5.4, "upper_mark_eV": -0.3}}, "states_at_the_fermi_level_per_eV_per_atom": 0.69, "mean_states_per_eV_per_atom_in_ranges_from_the_fermi_level": {"−1.5 to 0 eV": 0.54, "−0.3 to 0 eV": 0.62, "0 to 0.3 eV": 0.78, "0 to 1.5 eV": 0.62}, "shares_at_the_fermi_level_percent": {"Ga 4p": 42, "Sc 3d": 20, "Ac 6d": 17, "Pd 4d": 10, "Ac 5f": 3, "Ga 4s": 1, "the rest": 6}, "states_at_the_fermi_level_per_eV_per_atom_of_its_element": {"Ac 6d": 0.71, "Ac 5f": 0.13, "Sc 3d": 0.82, "Pd 4d": 0.2, "Ga 4s": 0.023, "Ga 4p": 0.87}}, "structure": {"cell": {"a": 4.485, "c": 7.218}, "sites": [["Ac", "1a", 0, 0, 0], ["Sc", "1b", 0, 0, 0.5], ["Pd", "2d", "1/3", "2/3", 0.3088], ["Ga", "2d", "1/3", "2/3", 0.6869]], "relaxed_in": "r²SCAN", "starting_structure": "a calculated one from the Alexandria database"}, "ground_state": {"method": "r²SCAN", "program": "our DFT code", "energy_above_hull_meV_per_atom": 0, "magnetic_order": "none"}, "notes_on_the_results": {"notes": ["Within 1.5 eV of the Fermi level the density of states, per eV and atom and averaged over about 0.1 eV, is highest (0.82) at +0.15 eV. It stays above half of that from −1.13 to +0.53 eV. Within 1.5 eV of the Fermi level it is lowest (0.36) at the lower end of that range."]}, "run_times": {"this_property": ["Our DFT code, r²SCAN single point with density of states (6 atoms, 405 k-points, 2,601-point k-mesh for the density of states): 19 s on 16 vCPUs (Intel Xeon)."]}}